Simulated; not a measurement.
{"formula": "Ra2EuSbO6", "space_group": "Fm-3m", "property": "magnetic ground state among collinear orders", "method": {"name": "r²SCAN", "program": "dft", "known_error": "On compounds whose moments are Eu's in our tests, it told rightly whether a magnet has a net moment or is an antiferromagnet in 40 of 65, gave a net moment to 25 of the 51 antiferromagnets, and gave moments to all 6 that have no magnetic order."}, "notes": ["The moments are spins alone, and a site's is that within a sphere whose radius is about 0.4 of its atom's shortest bond.", "Nearly all the compounds of Ra from which the hull is built are copies of like elements' compounds, so a missing competing phase is likelier than usual.", "r²SCAN puts Eu's filled 4f levels too high, which narrows the gap of a compound of divalent Eu or closes it, and its volume can be 5% too small. It also binds trivalent Eu too weakly, by about 0.6 eV for each Eu atom beyond its usual error, in our test against measurement.", "Beside the open 4f shell of trivalent Ce, Eu or Yb, the gap in r²SCAN usually opens at the 4f levels, and was 4 to 8 times too narrow in our tests on five oxides.", "The ground state leaves out spin–orbit coupling, which may narrow its gap."], "caution": "Some of these results are doubtful; see the notes after them.", "values": {"magnetic_order": "ferromagnetic", "kind_of_order_is_decided_in_this_method": false, "net_moment_μB_per_formula_unit": 6.0, "magnetisation_T": 0.44, "site_moments_μB": {"Eu": 5.93}, "list_of_orders": [{"order": "spins opposed in 2/3 of the Eu–Eu pairs at 6.08 Å", "energy_meV_per_magnetic_atom": -150}, {"order": "spins opposed in half of the Eu–Eu pairs at 6.08 Å", "energy_meV_per_magnetic_atom": -148}, {"order": "parallel spins", "energy_meV_per_magnetic_atom": 0}]}, "structure": {"cell": {"a": 8.598}, "sites": [["Ra", "8c", 0.25, 0.25, 0.25], ["Eu", "4a", 0, 0, 0], ["Sb", "4b", 0.5, 0.5, 0.5], ["O", "24e", 0.2668, 0, 0]], "relaxed_in": "r²SCAN", "starting_structure": "a guess, made by putting other elements into another crystal's structure, with its cell estimated from like compounds, by learned potentials and a fit to DFT's volumes"}, "ground_state": {"method": "r²SCAN", "program": "dft", "energy_above_hull_meV_per_atom": 0}, "notes_on_the_results": {"notes": ["By their coarse meshes of k-points, the list's energies can be several meV off.", "The crystal's relaxation began in space group R-3 with 10 atoms in the primitive cell, and ended within 0.03 Å of the higher symmetry of space group Fm-3m.", "Its Eu has a moment of about 6 μB, which marks it as trivalent, or nearly so. The real trivalent ion has no moment in its ground state, since its orbital moment, which is left out here, cancels its spin. r²SCAN also puts its one empty majority-spin 4f level at or just above the Fermi level, which closes any real gap or makes it far too narrow.", "The magnetic order is undecided, since the states that were compared may fill their orbitals differently. The values are for the one that ends lowest.", "This is the lowest state found from three collinear starts. The list's distances and energies, per Eu, are from rougher runs with fewer k-points, on the structure relaxed from parallel spins. With the two compared states relaxed and with the full k-points, the best other state lies 1.1 meV per Eu higher.", "Started afresh as the opposed orders were, parallel spins lie at −152 meV per Eu too, with another filling of the orbitals. So the differences from parallel spins in the list aren't couplings of the spins, and the order is in doubt.", "Its bands and formation energy have no values with spin–orbit coupling, since the further runs for that didn't find the crystal's gap again, even without the coupling.", "The sizes of their spin moments in μB with the coupling, and in brackets without it, are: Eu 5.89 (5.98), net 5.97 (6.00) per formula unit."]}}